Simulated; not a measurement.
{"formula": "AlV3O9", "space_group": "C2/c", "property": "point defect", "of": {"defect": "interstitial H"}, "method": {"name": "DD-RSH-CAM supercell at one k-point, with the atoms held where r²SCAN left them after a search in PBEsol, and corrected for its size", "program": "VASP 6.6.1, with our DFT code for the band gap and the permittivities, and pydefect 0.10.1 for the correction"}, "notes": ["Charges from +1 to −1 were calculated, in a supercell of 78 atoms whose images lie 9.8 Å apart. There, at one mean-value k-point, away from Γ, VASP relaxed eleven defect structures with PBEsol, and then, with r²SCAN, the best at each charge that the defect held. A relaxation stops, often at its first step in the second functional, once it is predicted to gain under 4 meV more in the first or 8 meV in the second, and that gain is counted. One that runs out of steps may have up to 50 meV left. The size correction (after Kumagai and Oba) uses a static permittivity of 8.2 to 9.3 by axis.", "VASP then ran DD-RSH-CAM on four of the defect's structures and on the perfect cell, with the atoms held. Those are the states that were stable in r²SCAN or might become so, and the hybrid hasn't tested any other charge. The valence-band top is the perfect cell's highest level, moved by r²SCAN's step from its k-point to the true top, and the gap of 5.8 eV is DD-RSH-CAM's by our DFT code. DD-RSH-CAM's share of exact exchange falls from 100% at short range to 27% at long range, which is the inverse of the crystal's electronic permittivity, and is half way between at 0.4 Å. Where a band edge is made of d levels whose shell isn't full, DD-RSH-CAM's gap can be far too wide: by 1 to 3 eV in the monoxides from MnO to NiO (Liu et al., 2020, J. Phys.: Condens. Matter 32, 015502). In our tests it is 0.7 eV too wide in TiO₂, whose shell is empty, and in LiCoO₂, whose cobalt has no moment, it is 6.5 eV where HSE06 gives 4.2.", "Only its likeliest places were calculated, so a lower one may have been missed. Only the nearest neighbours are listed, so longer bonds may be left out.", "The remaining notes are on the crystal's structure and ground state.", "In our tests on thirteen oxides of pentavalent V, the gap in r²SCAN was from 13% narrower than the measured one to 30% wider, and more often wider."], "caution": "Some of these results are doubtful; see the notes after them.", "structure": {"cell": {"a": 13.834, "b": 6.854, "c": 9.838, "beta": 125.85}, "sites": [["Al", "4c", 0.25, 0.25, 0], ["V", "4e", 0, 0.4858, 0.25], ["V", "8f", 0.1248, 0.1031, 0.1823], ["O", "4a", 0, 0, 0], ["O", "8f", 0.0734, 0.3337, 0.1939], ["O", "8f", 0.1033, 0.3762, 0.9076], ["O", "8f", 0.1693, 0.0355, 0.8476], ["O", "8f", 0.2333, 0.1294, 0.1586]], "relaxed_in": "r²SCAN", "starting_structure": "a calculated one from the Alexandria database"}, "values": {"host_band_gap_eV": 5.76, "transition_levels": [{"charges": "+1/0", "above_valence_band_eV": 2.74, "below_conduction_band_eV": 3.02}]}, "ground_state": {"method": "r²SCAN", "program": "our DFT code", "energy_above_hull_meV_per_atom": 7, "magnetic_order": "none"}, "notes_on_the_results": {"notes": ["As the Fermi level rises through the gap, the defect's charge goes from +1 to 0. (+1/0) lies 2.74 eV above the valence-band top and 3.02 eV below the conduction-band bottom. No negative state was found to be stable in the gap.", "Counting from the valence-band top, the study from r²SCAN's energies, in HSE06's gap of 3.9 eV, has (+1/0) at 2.74 eV. That puts (+1/0) 1.15 eV below HSE06's conduction-band bottom.", "At a charge of +1, it has 1 O at 1.03 Å. At a charge of 0, with one unpaired electron and 82% of the atoms' spin on one V, it has 1 O at 0.99 Å.", "At a charge of 0, DD-RSH-CAM leaves a force of 2.0 eV/Å, net of any in the perfect cell, on an atom, so that state might gain up to some tenths of an eV by relaxing.", "In r²SCAN the lowest state at a charge of −1 came from the proton's own structure, and lies 0.27 eV below the best from the other starting structures. From +1 to that state the H stays bonded to O, and the highest filled orbital then has its largest share, 19%, on one V."], "on_the_method": {"known_error": "This sort of defect wasn't checked systematically, but donors' levels deeper than 0.1 eV were 0.4 eV from measured ones on average, and anion vacancies' 0.2 eV."}}, "run_times": {"this_property": ["Our DFT code, r²SCAN DFPT permittivity and Born charges with their ground state (26 atoms, 45 k-points, further k-points of its own for the field's response): 22 s on 16 vCPUs (AMD EPYC).", "Our DFT code, RPA@r²SCAN dielectric matrix at one q-point with its ground state (26 atoms, 3 k-points, 1,577 empty bands, 150 eV screening cutoff): 48 s on 16 vCPUs (AMD EPYC).", "Our DFT code, DD-RSH-CAM single point (26 atoms, 30 k-points): 3.1 min on 16 vCPUs (AMD EPYC).", "Our DFT code, DD-RSH-CAM's screened stand-in single point with band energies (26 atoms, 30 k-points, bands at 2 k-points): 3.5 min on 16 vCPUs (AMD EPYC).", "Our DFT code, r²SCAN single point (26 atoms, 30 k-points): 6 s on 4 vCPUs (AMD EPYC 9R45).", "Our DFT code, HSE06 single point with band energies (26 atoms, 30 k-points, bands at 2 k-points): 2.6 min on 16 vCPUs (AMD EPYC).", "Our DFT code, r²SCAN single point with band energies (26 atoms, 60 k-points, bands at 4 k-points): 9 s on 16 vCPUs (AMD EPYC).", "Our DFT code, r²SCAN DFPT Γ-point phonons, permittivity and Born charges with their ground state (26 atoms, 45 k-points, further k-points of its own for the field's response): 61 s on 16 vCPUs (AMD EPYC).", "pydefect, finite-size charge corrections, 15 runs: 2 to 3 s each on 4 vCPUs, summing to 36 s.", "Its runs, timed or not, include those on the perfect crystal, and the semilocal search for the defect's structures."]}}